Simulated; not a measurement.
{"formula": "BaCrPdAs2", "space_group": "I-4m2", "property": "magnetic ground state among collinear orders", "method": {"name": "r²SCAN", "program": "dft", "known_error": "On metals of V to Ni other than oxides and halides in our tests, it told rightly whether a magnet has a net moment or is an antiferromagnet in 82 of 96, made strong magnets' net moments 14% too large on average, and gave moments to 13 of 22 that have no magnetic order. Its competing phases and elements may have used any of our builds. Put on one zero, their energies agreed within 0.13 meV per atom in nine of ten, but about one magnetic run in fifty ended in another state."}, "notes": ["The moments are spins alone, and a site's is that within a sphere whose radius is about 0.4 of its atom's shortest bond.", "Plain r²SCAN's moments in the antiferromagnetic metals that we tested were about right where the measured ones are large, but 1 to 2 μB too high where those are about 2 μB or less. Plain r²SCAN also gives moments, small or large, to many metals that have no magnetic order."], "caution": "Some of these results are doubtful; see the notes after them.", "structure": {"cell": {"a": 4.174, "c": 12.932}, "sites": [["Ba", "2a", 0, 0, 0], ["Cr", "2c", 0, 0.5, 0.25], ["Pd", "2d", 0, 0.5, 0.75], ["As", "4e", 0, 0, 0.3582]], "relaxed_in": "r²SCAN", "starting_structure": "a calculated one, made by putting other elements into a structure from the Materials Project or the Crystallography Open Database and relaxing it with the learned potential PET-OMat"}, "values": {"magnetic_order": "antiferromagnetic", "kind_of_order_is_decided_in_this_method": true, "net_moment_μB_per_formula_unit": 0.0, "site_moments_μB": {"Cr": [3.02, -3.02], "Pd": [0.22, -0.22], "As": [0.18, -0.18]}, "list_of_orders": [{"order": "parallel spins", "energy_meV_per_magnetic_atom": 0}, {"order": "the ground state's order (spins opposed in none of the Cr–Cr pairs at 4.10 Å and all at 7.25 Å)", "energy_meV_per_magnetic_atom": 1.2}, {"order": "spins opposed in 1/4 of the Cr–Cr pairs at 4.10 Å and 1/4 at 7.25 Å", "energy_meV_per_magnetic_atom": 35}, {"order": "spins opposed in half of the Cr–Cr pairs at 4.10 Å and half at 7.25 Å", "energy_meV_per_magnetic_atom": 72}, {"order": "spins opposed in all of the Cr–Cr pairs at 4.10 Å and half at 7.25 Å", "energy_meV_per_magnetic_atom": 276}]}, "ground_state": {"method": "r²SCAN", "program": "dft", "energy_above_hull_meV_per_atom": 0}, "notes_on_the_results": {"notes": ["By their coarse meshes of k-points, the list's energies can be several meV off.", "Spins are parallel out to 5.90 Å, and opposed in all of the Cr–Cr pairs at 7.11 Å and in none at 8.35 Å. The spins form alternating (001) layers, 6.5 Å apart.", "This is the lowest state found from six collinear starts. The list's distances and energies, per Cr, are from rougher runs with fewer k-points, on the structure relaxed from parallel spins. With the two compared states relaxed and with the full k-points, this state lies 25 meV per Cr below parallel spins. The list leaves out the state without moments, which lies at +1012.", "This order ends lower than in the list, after a relaxation that strains the crystal by up to 2.7%."]}}